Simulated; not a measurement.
{"formula": "Ca2MgS3", "space_group": "P-3m1", "property": "effective masses", "method": {"name": "r²SCAN without spin–orbit coupling or phonons, as the bare bands' conductivity masses, averaged over each edge's carriers at 300 K", "program": "The DFT code and BoltzTraP2 26.3.1", "known_error": "In our tests against HSE06 with spin–orbit coupling, r²SCAN's mean masses were 8% off for the electrons of 12 semiconductors and 13% off for the holes of nine, which were mostly too light."}, "notes": ["A carrier's mass is the harmonic mean over directions.", "The distance to the next band is the least at one k-point, among the states within 0.1 eV of the edge.", "The remaining notes are on the crystal's structure and ground state.", "The gap in r²SCAN is typically 20 to 30% too narrow, by our tests."], "structure": {"cell": {"a": 3.913, "c": 9.589}, "sites": [["Ca", "2d", "1/3", "2/3", 0.3252], ["Mg", "1a", 0, 0, 0], ["S", "1b", 0, 0, 0.5], ["S", "2d", "1/3", "2/3", 0.8507]], "relaxed_in": "r²SCAN", "starting_structure": "a calculated one from the Open Quantum Materials Database"}, "values": {"electron_mass_mₑ": 0.46, "electron_masses_by_direction_mₑ": {"in the ab plane": 0.45, "along c": 0.5}, "electron_density_of_states_mass_mₑ": 1.1, "effective_density_of_conduction_states_at_300_K_per_cm3": 3.1e+19, "conduction_bottom_at": "M", "distance_to_the_next_conduction_band_eV": 1.61, "hole_mass_mₑ": 0.82, "hole_masses_by_direction_mₑ": {"in the ab plane": 1.2, "along c": 0.5}, "hole_density_of_states_mass_mₑ": 0.84, "effective_density_of_valence_states_at_300_K_per_cm3": 1.9e+19, "valence_top_at": "Γ", "distance_to_the_next_valence_band_eV": 0.02}, "ground_state": {"method": "r²SCAN", "program": "dft", "energy_above_hull_meV_per_atom": 26, "magnetic_order": "none"}, "run_times": {"this_property": ["r²SCAN single point with band energies, 4 runs (6 atoms, 72 k-points): from 5 s (bands at 5 k-points) to 14 s (bands at 184 k-points) on 4 vCPUs (AMD EPYC), summing to 43 s.", "r²SCAN single point with band energies, 2 runs (6 atoms, 72 k-points, bands at 320 k-points): 5 to 11 s each on 16 vCPUs (AMD EPYC).", "BoltzTraP2, band interpolation and Boltzmann transport (6 atoms, 5 bands, 392 irreducible k-points): 69 s on 4 vCPUs (Intel Xeon).", "Together these used 12 vCPU-minutes."]}}